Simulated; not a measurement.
{"formula": "RaU(PO4)2", "space_group": "C2/c", "property": "magnetic ground state among collinear orders", "method": {"name": "r²SCAN+U (U = 1 eV on uranium)", "program": "dft", "known_error": "On oxides and halides of Ce and uranium we have tested it on only two measured magnets, which are too few to give its error."}, "notes": ["The moments are spins alone, and a site's is that within a sphere whose radius is about 0.4 of its atom's shortest bond.", "The values with spin–orbit coupling rest on a further run, with no atom moved and the spins started along c. All the others leave it out. A small change in an actinide's spin doesn't show that the coupling matters little.", "Nearly all the compounds of Ra from which the hull is built are copies of like elements' compounds, so a missing competing phase is likelier than usual.", "The moments on uranium are the spins alone, without the orbital moment, which opposes the spin and is usually as large or larger. The real moments on uranium, and their order, may be quite different, or they may vanish.", "In our tests on UO₂, CeO₂ and CeF₃, the gap in r²SCAN+U was about 1 to 3 eV too narrow (against the measured gaps in Chen and Kaltsoyannis, J. Phys. Chem. C 126, 11426, 2022; Lukens et al., Chemical Science, 2023; and Itoh et al., Journal of Luminescence, 2009).", "With spin–orbit coupling a gap in r²SCAN+U is usually too narrow, so it needn't be nearer the real one than the gap without."], "caution": "Some of these results are doubtful; see the notes after them.", "structure": {"cell": {"a": 13.04, "b": 5.431, "c": 9.497, "beta": 102.86}, "sites": [["Ra", "4c", 0.25, 0.25, 0], ["U", "4e", 0, 0.1826, 0.25], ["P", "8f", 0.0874, 0.2606, 0.612], ["O", "8f", 0.0283, 0.1839, 0.9086], ["O", "8f", 0.1078, 0.4871, 0.1862], ["O", "8f", 0.1197, 0.2786, 0.4652], ["O", "8f", 0.1498, 0.0525, 0.7045]], "relaxed_in": "r²SCAN+U (U = 1 eV on uranium)", "starting_structure": "a guess, made by putting other elements into another crystal's structure, with its cell estimated from like compounds, by learned potentials and a fit to DFT's volumes"}, "values": {"magnetic_order": "ferromagnetic", "kind_of_order_is_decided_in_this_method": false, "net_moment_μB_per_formula_unit": 2.0, "magnetisation_T": 0.14, "site_moments_μB": {"U": 1.73}, "with_spin_orbit": {"sizes_of_spin_moments_μB": {"U": 1.63}, "net_spin_moment_μB_per_formula_unit": 1.9}, "without_it_on_the_same_k_points": {"sizes_of_spin_moments_μB": {"U": 1.73}, "net_spin_moment_μB_per_formula_unit": 2.0}, "list_of_orders": [{"order": "spins opposed in none of the U–U pairs at 5.15 Å, none at 5.43 Å and all at 7.06 Å", "energy_meV_per_magnetic_atom": -0.2}, {"order": "spins opposed in half of the U–U pairs at 5.15 Å, none at 5.43 Å and all at 7.06 Å", "energy_meV_per_magnetic_atom": -0.1}, {"order": "spins opposed in half of the U–U pairs at 5.15 Å, none at 5.43 Å and none at 7.06 Å", "energy_meV_per_magnetic_atom": -0.1}, {"order": "parallel spins", "energy_meV_per_magnetic_atom": 0}, {"order": "spins opposed in all of the U–U pairs at 5.15 Å, all at 5.43 Å and half at 7.06 Å", "energy_meV_per_magnetic_atom": 0.1}]}, "ground_state": {"method": "r²SCAN+U", "program": "dft", "energy_above_hull_meV_per_atom": 0}, "notes_on_the_results": {"notes": ["By their coarse meshes of k-points, the list's energies can be several meV off.", "The lowest orders that were compared lie within 1 meV per magnetic atom of each other, so in this method the crystal would order only below about 10 K, if at all, unless other pairs of spins couple more strongly.", "The magnetic order is undecided, since the lowest states are too close to rank with confidence. One of them has opposed spins and no net moment, and the values are for another.", "This is the lowest state found from nine collinear starts. The list's distances and energies, per U, are from rougher runs with fewer k-points, on the structure relaxed from parallel spins. With the full k-points, and relaxed only where that promised a gain, the best other state lies within 0.1 meV per U of it. In the rougher runs, an opposed order at +0.1 meV per U has a gap in r²SCAN+U that is 0.09 eV wider than parallel spins'. The list leaves out further states, from 0.0 up.", "An order of the f orbitals shifts atoms by up to 0.03 Å, which is averaged out in the structure that is given. Before that averaging, U has 8 O at 2.31 to 2.49 Å.", "The electrons with a U may settle in several states, and this is the lowest that a search found in this cell. The orbitals with a U have less symmetry than the starting structure, and the atoms were free to follow."]}}